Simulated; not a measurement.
{"formula": "ZnNiTiO4", "space_group": "P4_122", "property": "electric field gradients and quadrupole couplings", "method": {"name": "r²SCAN+U (U = 2.4 eV on Ni and 1.4 eV on Ti)", "program": "our DFT code", "known_error": "In our tests on 74 crystals, none a known magnet or with a U, 83 quadrupole couplings lay typically 10% from the measured ones, but small ones can be far off, and in four salts with nearly degenerate d orbitals Fe's Mössbauer splittings were mostly 1.6 to 3 times too large."}, "notes": ["The gradients are for atoms at rest. Vzz is the tensor's principal value of largest size. A coupling is the size of eQVzz/h, for the isotope's tabulated quadrupole moment Q (Stone, IAEA, INDC(NDS)-0833, 2021). A site's number counts its element's sites in the structure's order.", "The gradient at Ni is less sure than the known error says. In our repeats of gradients over 0.3 × 10²¹ V/m² that passed our other checks, our DFT code's and VASP's sizes differed by over a quarter at 17 of 48 sites of Ni and 12 of 44 of Ir, against 4% of all others.", "The gradients are those of the magnetic state, whose order, uneven filling of the orbitals or slight distortion can give a site a gradient or an asymmetry that the structure's symmetry forbids. Where it makes a site's atoms differ, the largest is given. An NQR line leaves out the hyperfine field of that order, which would split it.", "The remaining notes are on the crystal's structure and ground state.", "In our tests on oxides of divalent Mn or Ni, the gap in r²SCAN with a U was mostly too narrow, by up to 1.8 eV.", "r²SCAN+U can choose the wrong magnetic order, or give one to a crystal that really has none."], "structure": {"cell": {"a": 5.955, "c": 8.371}, "sites": [["Zn", "4c", 0.2508, 0.2508, 0.375], ["Ni", "4a", 0, 0.2498, 0], ["Ti", "4b", 0.5, 0.2347, 0], ["O", "8d", 0.0236, 0.261, 0.7529], ["O", "8d", 0.2622, 0.4836, 0.9842]], "relaxed_in": "r²SCAN+U (U = 2.4 eV on Ni and 1.4 eV on Ti)", "starting_structure": "a guess, made by putting other elements into another crystal's structure, and relaxing or resizing it with learned potentials"}, "values": {"sites": {"Zn": {"Vzz_1e21_V_per_m2": 1.04, "asymmetry": 0.61, "Vzz_axis": "at 88° to its shortest bond (to O)", "isotope": "67Zn", "quadrupole_coupling_size_MHz": 3.06, "highest_NQR_line_MHz": 0.864}, "Ni": {"Vzz_1e21_V_per_m2": 0.64, "asymmetry": 0.19, "isotope": "61Ni", "quadrupole_coupling_size_MHz": 2.51, "highest_NQR_line_MHz": 1.26}, "Ti": {"Vzz_1e21_V_per_m2": -0.76, "asymmetry": 0.08, "isotope": "49Ti", "quadrupole_coupling_size_MHz": 4.54, "highest_NQR_line_MHz": 0.972}, "O1": {"Vzz_1e21_V_per_m2": 2.94, "asymmetry": 0.46, "isotope": "17O", "quadrupole_coupling_size_MHz": 1.82, "highest_NQR_line_MHz": 0.526}, "O2": {"Vzz_1e21_V_per_m2": 2.93, "asymmetry": 0.48, "isotope": "17O", "quadrupole_coupling_size_MHz": 1.81, "highest_NQR_line_MHz": 0.523}}}, "ground_state": {"method": "r²SCAN+U", "program": "our DFT code", "energy_above_hull_meV_per_atom": 0, "magnetic_order": "antiferromagnetic"}, "run_times": {"this_property": ["Our DFT code, r²SCAN+U single point with electric field gradients (56 atoms, 96 k-points, spin-polarised): 91 s on 16 vCPUs (AMD EPYC)."]}}